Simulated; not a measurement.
{"material": "amorphous Sc₂O₃", "defect": "Ga in place of Sc", "method": "These results are calculated by density functional theory, in the hybrid HSE06 unless a key names another functional. The film is modelled by 6 periodic cells, with no surface, which were chosen from 11 for a low energy and a wide gap. First the learned potential PET-MAD-S 1.6 quenched them from the melt at about 300 K/ps, with springs to keep hot anions from pairing. r²SCAN then aged each by keeping whichever of over 100 local disturbances lowered it, and r²SCAN+rVV10 relaxed it to zero stress. Plain r²SCAN then relaxed its atoms once more. Each site is a random Sc atom of a cell. The film only relaxes about the defect, and isn't melted or annealed with it, so an impurity that was there during growth may be bonded otherwise. Our plane-wave PAW DFT code relaxed each charge at fixed volume and spin, first in r²SCAN (500 eV) from distorted starts and from the neighbouring charges' structures, and then in HSE06 (450 eV) from the best of those, at Γ. Spin–orbit coupling and zero-point motion are left out. Charged cells have Kumagai and Oba's correction, and vertical levels that of Gake et al., both in our own code, with the film's dielectric constants from perturbation theory in r²SCAN, at Γ in one to three of its cells.", "known_error": "In our tests, mostly on vacancies, H and main-group guests in oxides and nitrides, a site's thermodynamic level in HSE06 moved by 0.05 eV in VASP at the same structures (root mean square), by 0.2 in a cell four times as large, and by 0.2 with 60% more starts, which moved a mean of six sites by 0.1. Most hardly moved, and a few by 1 eV or more. Those starts moved HSE06's vertical levels by 0.4 eV, and formation energies in both HSE06 and r²SCAN by 0.2, apart from two sites in Si₃N₄. Where we compared them, HSE06's gaps of such cells lay from about 1.5 eV under measured ones (SiO₂ and AlN) to about 1 over (Nb₂O₅), so whether a level near an edge is in a real film's gap isn't settled.", "check_against_measurements": "In HSE06, eleven vertical levels in amorphous oxides were 0.9 eV from measured absorption, photoemission and detrapping energies (root mean square), which misses our bar of 0.6, though an absorption also has the attraction that these leave out. The error in a change was 1.2 eV, against 2.1 for predicting none. HSE06's thermodynamic levels in two silicate glasses failed against redox potentials in melts: under 80% of pairs were in order, and changes were worse than predicting none. A melt compensates each charge and these cells don't, and the errors follow the defect's charge, by about 1 eV for each unit.", "definitions": "A level is the Fermi level at which two relaxed charges are equal in energy, whatever barrier lies between them. A vertical level keeps the atoms of its first charge, and has no attraction between electron and hole. Each method's edges are its own highest filled and lowest empty levels of the same cell with nothing added. They can be tail states, and they and the film's own traps can lie on the miscoordinated atoms that a fast quench leaves. U is the level at which a charge gains an electron less that at which it loses one. It is given only at sites where every carrier is on or beside the defect, and the spin on the Ga changes in both steps with no bond between anions made or broken, so its mean needn't be the difference of the mean levels. A carrier counts as spread if under about half of it lies in a sphere of 15 atoms' volume. So small a cell can't hold a shallow, hydrogen-like state. A state with no unpaired electron is spin-restricted. Each method has its own state of each charge, which is the lowest that it found, except that one with a spread carrier has to be 0.7 eV lower to count, and one with a carrier trapped elsewhere 0.5 eV. Charges that weren't tried can be lower, as the film itself can trap further carriers. A bond is any contact within 0.45 Å of the covalent radii's sum that no third atom bridges at over 80°. Formation energies have the Fermi level at the method's own valence edge, and exchange atoms with α-Ga and hcp Sc. They leave out what the glass itself gained, where undoing the defect shows a gain. If the Ga held all the change, its formal valence would be the charge plus 3. An atom's spin or share is that in its Voronoi cell.", "charges_tried": ["+1", "0", "−1", "−2"], "site": "1 of 6", "place_angstrom": [9.56, 6.1, 8.72], "bonds_of_the_Sc_that_was_there_in_r2scan": "O at 1.98, O at 2.01, O at 2.05, O at 2.09, O at 2.19, O at 2.36 Å", "the_host_cells_atoms_by_number_of_bonds_in_r2scan": {"O": {"3": 4, "4": 51, "5": 8}, "Sc": {"5": 5, "6": 28, "7": 9}}, "structure_before_relaxing_made_from_the_r2scan_host": {"lattice_angstrom": [[10.587, -0.174, -0.213], [-0.176, 10.63, -0.289], [-0.214, -0.291, 10.99]], "positions_angstrom": {"O1": [7.48, 3.01, 3.2], "O2": [3.32, 0.96, 7.5], "O3": [-0.55, 3.0, 2.89], "O4": [5.88, 6.0, 7.72], "O5": [9.11, 4.94, 4.16], "O6": [10.63, 7.21, -0.68], "O7": [1.96, 3.74, 3.18], "O8": [6.01, 0.62, 4.4], "O9": [0.87, 6.06, 4.44], "O10": [5.99, 0.37, 7.21], "O11": [0.23, 1.88, 7.98], "O12": [7.01, 1.21, 1.12], "O13": [8.42, 7.66, 8.18], "O14": [2.43, 4.16, 0.59], "O15": [3.97, 6.04, 3.98], "O16": [9.09, 2.67, 5.72], "O17": [1.48, 0.94, 2.59], "O18": [4.4, 0.67, 1.98], "O19": [3.49, 9.2, 10.51], "O20": [4.55, 3.31, 3.71], "O21": [0.5, -0.66, 5.64], "O22": [2.6, 6.56, 9.96], "O23": [5.33, 4.01, 9.64], "O24": [2.89, 8.97, 2.22], "O25": [9.31, 7.38, 5.75], "O26": [5.19, 6.77, 10.14], "O27": [-0.22, 4.79, 1.1], "O28": [3.44, 3.02, 5.84], "O29": [7.9, 5.2, 9.62], "O30": [2.44, 8.06, 5.37], "O31": [6.29, 8.31, 6.71], "O32": [7.9, 6.44, 2.11], "O33": [9.21, 9.9, 1.28], "O34": [9.3, -0.58, 9.27], "O35": [10.46, 4.31, 9.16], "O36": [2.51, 6.45, 1.64], "O37": [7.63, 8.29, 3.86], "O38": [5.74, 8.94, 1.67], "O39": [5.2, 6.13, 1.6], "O40": [1.0, 9.9, 7.99], "O41": [2.87, 3.74, 8.76], "O42": [10.04, 1.95, 0.08], "O43": [3.47, 8.77, 7.67], "O44": [2.17, 1.66, -0.06], "O45": [3.41, 0.31, 4.92], "O46": [8.41, 10.31, 6.4], "O47": [7.67, 4.02, 0.64], "O48": [0.85, 4.42, 6.59], "O49": [7.68, 2.36, 9.05], "O50": [4.76, 1.13, 10.14], "O51": [6.19, 9.74, 9.3], "O52": [3.43, 5.86, 6.79], "O53": [4.94, 3.3, 1.1], "O54": [5.1, 8.5, 4.46], "O55": [0.17, 8.19, 3.0], "O56": [0.59, 7.31, 7.88], "O57": [0.76, 9.56, 10.6], "O58": [7.57, 7.7, 10.86], "O59": [9.23, 0.4, 3.84], "O60": [1.06, 2.11, 5.28], "O61": [6.05, 3.31, 6.33], "O62": [6.46, 5.66, 4.92], "O63": [8.41, 4.9, 7.05], "Sc64": [0.43, 0.69, 9.72], "Sc65": [6.79, 9.69, 5.19], "Sc66": [2.12, 2.69, 7.25], "Sc67": [1.84, 8.38, 9.21], "Sc68": [9.62, 8.96, -0.51], "Sc69": [0.35, 4.0, 4.53], "Sc70": [4.34, 7.64, 6.19], "Sc71": [6.87, 6.0, 0.25], "Sc72": [2.42, 10.6, 0.84], "Sc73": [9.07, 3.46, 10.37], "Sc74": [7.63, 3.8, 5.05], "Sc75": [2.07, 7.37, 3.38], "Sc76": [7.68, 0.33, 8.44], "Sc77": [1.48, 6.38, 6.34], "Sc78": [4.59, -0.18, 8.61], "Sc79": [3.7, 4.7, 2.22], "Sc80": [9.48, 6.92, 3.88], "Sc81": [7.75, 8.57, 1.82], "Sc82": [3.38, 2.72, 10.42], "Sc83": [9.91, 3.48, 7.35], "Sc84": [4.92, 1.54, 5.99], "Sc85": [3.99, 7.6, 0.64], "Sc86": [2.63, 2.05, 4.07], "Sc87": [4.37, 9.93, 3.23], "Sc88": [5.88, 6.88, 3.39], "Sc89": [9.96, 0.89, 5.66], "Sc90": [6.76, 4.19, 8.17], "Sc91": [5.75, 2.14, 2.66], "Sc92": [8.86, 1.32, 2.06], "Sc93": [9.84, 8.84, 7.05], "Sc94": [1.0, 2.92, 1.47], "Sc95": [1.3, 5.83, 0.1], "Sc96": [4.56, 4.62, 5.35], "Sc97": [8.75, 4.43, 2.25], "Sc98": [5.46, 10.43, 0.2], "Sc99": [2.15, 9.95, 6.21], "Sc100": [6.19, 2.47, 10.73], "Sc101": [4.03, 5.48, 8.83], "Sc102": [7.51, 6.69, 6.39], "Sc103": [6.52, 7.75, 8.96], "Sc104": [0.09, 10.14, 3.21], "Ga105": [9.56, 6.1, 8.72]}}, "gap_in_hse06_ev": 5.59, "gap_in_r2scan_ev": 4.3, "levels": [{"charges": "+1/0", "above_valence_edge_in_hse06_ev": 0.64, "below_conduction_edge_in_hse06_ev": 4.95, "above_valence_edge_in_r2scan_ev": 0.08, "notes_on_hse06": ["Here the spin changes on the atoms beside the Ga, and hardly on the Ga itself."]}, {"charges": "0/−1", "above_valence_edge_in_hse06_ev": 5.31, "below_conduction_edge_in_hse06_ev": 0.28, "above_valence_edge_in_r2scan_ev": 4.39}, {"charges": "−1/−2", "above_valence_edge_in_hse06_ev": 4.45, "below_conduction_edge_in_hse06_ev": 1.14, "above_valence_edge_in_r2scan_ev": 3.62}, {"charges": "0/−2", "above_valence_edge_in_hse06_ev": 4.88, "below_conduction_edge_in_hse06_ev": 0.71, "above_valence_edge_in_r2scan_ev": 4.0}], "vertical_levels": [{"from_charge": "+1", "to_charge": "0", "above_valence_edge_in_hse06_ev": 2.05, "below_conduction_edge_in_hse06_ev": 3.54}, {"from_charge": "−1", "to_charge": "0", "above_valence_edge_in_hse06_ev": 3.43, "below_conduction_edge_in_hse06_ev": 2.16}, {"from_charge": "−2", "to_charge": "−1", "above_valence_edge_in_hse06_ev": 2.79, "below_conduction_edge_in_hse06_ev": 2.8}], "u_by_charge_in_hse06_ev": {"−1": -0.86}, "gained_by_the_glass_itself_in_hse06_ev": 0.02, "states_in_hse06": [{"charge": "+1", "unpaired_electrons": 1, "carriers": "on or beside the defect", "lowest_of_the_charges_tried_at_fermi_levels": "below 0.64 eV", "formation_energy_in_r2scan_ev": 3.95, "correction_included_in_hse06_ev": 0.04, "bonds_of_the_added_Ga": "O at 1.85, O at 1.89, O at 1.96, O at 1.97, O at 2.09 Å", "atoms_with_most_spin": [{"atom": "O6", "spin": 0.81, "from_the_added_atom_angstrom": 2.0, "bonds": "Ga at 1.97, Sc at 2.13, Sc at 2.26 Å"}], "other_minima": [{"uncorrected_energy_over_this_in_hse06_ev": -0.11, "unpaired_electrons": 1, "carriers": "some trapped elsewhere in the film"}], "unpaired_electrons_tried_in_either_method": [1], "starts": {"HSE06": 3, "r²SCAN": 8}, "largest_force_ev_per_angstrom": 0.025, "relaxed_positions_of_atoms_that_moved_over_0.15_angstrom": {"O3": [-0.65, 2.91, 2.81], "O6": [10.44, 7.22, -0.47], "O33": [9.11, 9.98, 1.4], "O35": [10.4, 4.53, 9.1], "O42": [10.23, 2.1, -0.26], "O56": [0.52, 7.27, 8.08], "O57": [0.75, 9.38, 10.61], "O59": [9.11, 0.31, 4.08], "Sc68": [9.54, 9.15, -0.4], "Sc89": [10.01, 0.91, 5.81], "Sc92": [8.56, 1.33, 2.5], "Ga105": [9.51, 6.18, 8.85]}}, {"charge": "0", "unpaired_electrons": 0, "lowest_of_the_charges_tried_at_fermi_levels": "above 0.64 eV and below 4.88 eV", "formation_energy_in_r2scan_ev": 4.03, "bonds_of_the_added_Ga": "O at 1.83, O at 1.84, O at 1.88, O at 1.88 Å", "unpaired_electrons_tried_in_either_method": [0], "starts": {"HSE06": 1, "r²SCAN": 9}, "largest_force_ev_per_angstrom": 0.016, "relaxed_positions_of_atoms_that_moved_over_0.15_angstrom": {"O13": [8.48, 7.47, 8.19], "O33": [9.14, 9.96, 1.4], "O35": [10.34, 4.53, 9.1], "O42": [10.19, 2.05, -0.21], "O59": [9.13, 0.33, 4.08], "O63": [8.28, 4.78, 6.96], "Sc68": [9.66, 9.05, -0.39], "Sc83": [9.94, 3.64, 7.31], "Sc89": [10.02, 0.91, 5.83], "Sc92": [8.59, 1.32, 2.47], "Ga105": [9.37, 6.15, 9.1]}}, {"charge": "−1", "unpaired_electrons": 1, "carriers": "on or beside the defect", "formation_energy_in_r2scan_ev": 8.42, "correction_included_in_hse06_ev": 0.12, "bonds_of_the_added_Ga": "O at 1.87, O at 1.94, O at 1.96, O at 2.13 Å", "atoms_with_most_spin": [{"atom": "Ga105", "spin": 0.38}, {"atom": "Sc83", "spin": 0.16, "from_the_added_atom_angstrom": 2.8, "bonds": "O at 1.95, O at 2.07, O at 2.07, O at 2.08, O at 2.15 Å"}, {"atom": "O35", "spin": 0.11, "from_the_added_atom_angstrom": 2.1, "bonds": "Sc at 1.99, Sc at 2.07, Ga at 2.13, Sc at 2.18 Å"}], "other_minima": [{"uncorrected_energy_over_this_in_hse06_ev": -0.21, "unpaired_electrons": 1, "carriers": "some trapped elsewhere in the film"}], "unpaired_electrons_tried_in_either_method": [1], "starts": {"HSE06": 2, "r²SCAN": 12}, "largest_force_ev_per_angstrom": 0.021, "relaxed_positions_of_atoms_that_moved_over_0.15_angstrom": {"O16": [9.26, 2.8, 5.66], "O35": [10.55, 4.27, 9.29], "O56": [0.76, 7.53, 7.74], "O63": [8.19, 4.73, 6.9], "Sc83": [9.96, 3.76, 7.36], "Sc89": [10.01, 0.97, 5.81], "Sc92": [8.73, 1.33, 2.28]}}, {"charge": "−2", "unpaired_electrons": 0, "carriers": "on or beside the defect", "lowest_of_the_charges_tried_at_fermi_levels": "above 4.88 eV", "formation_energy_in_r2scan_ev": 12.04, "correction_included_in_hse06_ev": 0.38, "bonds_of_the_added_Ga": "O at 1.93, O at 1.98, O at 2.16, Sc at 2.63 Å", "other_minima": [{"uncorrected_energy_over_this_in_hse06_ev": 0.66, "unpaired_electrons": 2, "carriers": "some trapped elsewhere in the film"}], "unpaired_electrons_tried_in_either_method": [0, 2], "starts": {"HSE06": 2, "r²SCAN": 21}, "largest_force_ev_per_angstrom": 0.036, "relaxed_positions_of_atoms_that_moved_over_0.15_angstrom": {"O6": [10.84, 7.29, -0.97], "O13": [8.55, 7.67, 8.24], "O16": [9.3, 2.85, 5.65], "O35": [10.67, 3.96, 9.39], "O40": [1.06, 10.08, 8.09], "O48": [1.0, 4.41, 6.55], "O56": [0.82, 7.69, 7.63], "O63": [8.16, 4.69, 6.9], "Sc83": [9.99, 3.81, 7.43], "Sc89": [10.0, 1.02, 5.74], "Ga105": [9.93, 6.26, 8.38]}}]}